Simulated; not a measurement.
{"formula": "CsBeF3", "space_group": "Pnma", "property": "quasiparticle band gap", "method": {"name": "G₀W₀ from r²SCAN, without phonons or spin–orbit coupling, but for the values that name the coupling", "program": "dft", "known_error": "In our tests on 11 crystals to which it gave over 7 eV, G₀W₀ from r²SCAN missed the measured band gap by 0.45 eV on average and by up to 0.9, and was too wide in all five oxides and too narrow in three of four fluorides."}, "notes": ["For the gap with spin–orbit coupling, each band edge is moved as the coupling moves it in r²SCAN.", "Excitons absorb light below this gap: in our calculations on halides by 0.1 eV in a network with a narrow gap, as in PbI₂, and by 0.5 to 2.3 eV where the gap is wide or the complexes are separate, as in NaCl, LiF and Cs₂TiBr₆.", "The DFT code gives the quasiparticle levels, and our own scripts extrapolate them in plane waves and k-points and interpolate them onto a denser mesh of k-points.", "Coordinates of k are in the reciprocal axes of the conventional cell."], "caution": "Some of these results are doubtful; see the notes after them.", "structure": {"cell": {"a": 4.823, "b": 6.047, "c": 12.523}, "sites": [["Cs", "4c", 0.2337, 0.25, 0.105], ["Be", "4c", 0.319, 0.25, 0.8203], ["F", "4c", 0.1409, 0.25, 0.7135], ["F", "8d", 0.2368, 0.5392, 0.382]], "relaxed_in": "r²SCAN", "starting_structure": "a calculated one from the Materials Cloud three-dimensional crystals database, as copied in the data set Massive Atomic Diversity"}, "values": {"band_gap_eV": 11.51, "gap_type": "indirect, but nearly direct", "valence_top_at": "zone-boundary point k = (0.5, 0, 0)", "conduction_bottom_at": "Γ", "least_direct_gap_eV": 11.55, "least_direct_gap_at": "Γ", "numerical_error_eV": 0.16, "quasiparticle_weight_at_valence_top": 0.82, "quasiparticle_weight_at_conduction_bottom": 0.9, "gap_between_the_same_states_in_r²SCAN_eV": 7.66, "gap_between_the_same_states_with_bare_exchange_eV": 18.4, "band_gap_with_spin_orbit_eV": 11.51, "valence_top_with_spin_orbit_at": "zone-boundary point k = (0, 0.5, 0.5)", "least_direct_gap_with_spin_orbit_eV": 11.55}, "ground_state": {"method": "r²SCAN", "program": "dft", "energy_above_hull_meV_per_atom": 0, "band_gap_eV": 7.66, "magnetic_order": "none"}, "notes_on_the_results": {"notes": ["Other k-points, in another valley or along a flat band, lie so near an edge in energy that whether the gap is direct is too close to tell. Taken at face value, the valence band is about as high at the zone-boundary point k = (0, 0.5, 0.5) as at the zone-boundary point k = (0.5, 0, 0).", "In r²SCAN the valence-band top is at a point near k = (0.02, 0.46, 0.06), where G₀W₀'s band is too near its own top to tell which is higher.", "On 18 k-points, with the screening and the empty bands cut off at 100 eV, G₀W₀'s gap is an unconverged 10.75 eV. Extrapolating the mesh, from 8 and 18 points, changes that by −0.01 eV. Extrapolating the basis, by runs with harder PAW files and cutoffs of up to 260 eV on a coarser mesh, and by a remainder that is fitted to higher cutoffs in small cells, changes it by +0.78 eV. The numerical error is about ±0.16 eV, mostly from the basis.", "Leaving out phonons usually makes so wide a gap wider than the real one, but G₀W₀ itself can fall short here, and the two errors then partly cancel: against measured gaps with the phonons' narrowing removed, G₀W₀ from r²SCAN was 0.3 eV too narrow in MgO and 0.9 in LiF.", "Spin–orbit coupling changes r²SCAN's gap by under 0.02 eV.", "The remaining notes are on the crystal's structure and ground state.", "The crystal's relaxation began in space group P2_12_12_1 with 20 atoms in the primitive cell, and ended within 0.03 Å of the higher symmetry of space group Pnma."]}, "run_times": {"this_property": ["G₀W₀@r²SCAN quasiparticle energies with their ground state, 4 runs (20 atoms): from 33 s (2 k-points, 893 bands, 100 eV screening cutoff) to 1.9 min (2 k-points, 1,826 bands, 165 eV screening cutoff) on 4 vCPUs (Intel Xeon), summing to 5.1 min.", "G₀W₀@r²SCAN quasiparticle energies with their ground state, 2 runs (20 atoms): 68 s (18 k-points, 893 bands, 100 eV screening cutoff) and 3.4 min (2 k-points, 3,545 bands, 260 eV screening cutoff) on 16 vCPUs (Intel Xeon).", "r²SCAN single point with band energies, 2 runs (20 atoms, 24 k-points): 11 s (bands at 2 k-points) and 14 s (bands at 7 k-points) on 4 vCPUs (Intel Xeon).", "r²SCAN+SOC single point with band energies (20 atoms, 24 k-points, with a search for the band edges over many further k-points): 21 s on 16 vCPUs (Intel Xeon).", "Together these used 99 vCPU-minutes."]}}